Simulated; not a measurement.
{"formula": "Ti4Cr2Ge3C3", "space_group": "C2/c", "property": "relaxed structure and formation energy", "method": {"name": "r²SCAN", "program": "dft", "known_error": "On magnetic metals in our tests, it missed measured formation enthalpies by 0.08 eV per atom and volumes by 2% on average. Its competing phases and elements may have used any of our builds. Put on one zero, their energies agreed within 0.13 meV per atom in nine of ten, but about one magnetic run in fifty ended in another state."}, "notes": ["A learned potential took the relaxation's first steps, and DFT finished it. No distortion of lower symmetry was looked for, except any that an order of spins or orbitals brings, so the crystal may be unstable against one.", "The hull is built from a list of measured and predicted phases of these elements, in the same method. Most of those were relaxed by a learned potential and then loosely by DFT, which in a few left the potential's cell as it was.", "In our tests the cohesive energies of 22 transition metals missed by 0.4 eV per atom on average, and a compound carries its elements' errors in proportion.", "The states at the Fermi level are averaged over about 0.1 eV.", "A label such as Ti1 counts that element's sites, in the structure's order.", "Our list of phases has no other structure of this formula, so none was compared.", "r²SCAN puts the magnetic metals Cr, Fe and Co too low in energy beside many of their compounds, so one that has been made can seem unstable, most of all where that element is among its competing phases. In our tests, the formation energies of CoSb, Co₂P, Zr₂Co, HfCo₂, FeGe, FeSi and Cr₃Si lay about 0.1 to 0.2 eV per atom above measured ones, but those of Pt's alloys with Cr or Fe (CrPt₃, FePt, FePt₃ and Fe₃Pt) lay about as far below.", "r²SCAN can give a metal moments that are too large, or that the real one lacks, and can choose the wrong order."], "structure": {"cell": {"a": 9.184, "b": 5.302, "c": 12.854, "beta": 103.81}, "sites": [["Ti", "8f", 0.1141, 0.0827, 0.0919], ["Ti", "8f", 0.219, 0.0834, 0.4082], ["Cr", "8f", 0.0551, 0.4165, 0.9147], ["Ge", "4e", 0, 0.8931, 0.25], ["Ge", "8f", 0.1546, 0.4287, 0.2499], ["C", "4c", 0.25, 0.25, 0], ["C", "8f", 0.083, 0.2508, 0.5]], "relaxed_in": "r²SCAN", "before_relaxation": {"source": "a calculated one from the Open Quantum Materials Database", "space_group": "C2/c", "cell": {"a": 9.115, "b": 5.281, "c": 12.861, "beta": 103.67}, "sites": [["Ti", "8f", 0.1142, 0.0813, 0.0933], ["Ti", "8f", 0.2177, 0.084, 0.4068], ["Cr", "8f", 0.0588, 0.4145, 0.9196], ["Ge", "4e", 0, 0.8814, 0.25], ["Ge", "8f", 0.152, 0.4316, 0.2502], ["C", "4c", 0.25, 0.25, 0], ["C", "8f", 0.0816, 0.2556, 0.5]]}}, "values": {"formation_energy_eV_per_atom": -0.592, "energy_above_hull_meV_per_atom": 52, "cohesive_energy_eV_per_atom": 5.61, "band_gap_eV": 0.0, "states_at_fermi_level_per_eV_per_atom": 0.69, "unenhanced_sommerfeld_coefficient_mJ_per_K2_per_mol_of_atoms": 1.63, "density_g_per_cm3": 6.0, "volume_Å3_per_atom": 12.66, "magnetic_order": "antiferromagnetic", "kind_of_order_is_decided_in_this_method": true, "net_moment_μB_per_formula_unit": 0.0, "dimensions_of_bonding": 3, "is_polar": false, "nearest_neighbours_Å": {"Cr–C": 2.06, "Ti–C": 2.11, "Cr–Ge": 2.63}, "neighbours": {"Ti1 and Ti2": "3 C at 2.11 Å, 3 Ge at 2.69 to 2.70 Å, 4 Cr at 2.83 to 3.07 Å and 5 Ti at 2.89 to 3.07 Å", "Cr": "3 C at 2.06 Å, 3 Ge at 2.63 Å, 1 Cr at 2.77 Å and 8 Ti (2 at 2.83, 4 at 3.06 and 2 at 3.07 Å)", "Ge1 and Ge2": "2 Cr at 2.63 Å, 4 Ti at 2.69 to 2.70 Å and 2 Ge at 2.84 Å", "C1": "2 Cr at 2.06 Å and 4 Ti at 2.11 Å [CCr₂Ti₄ octahedron, angles 86 to 94°]", "C2": "2 Cr at 2.06 Å and 4 Ti at 2.11 Å [CCr₂Ti₄ octahedron, angles 84 to 95°]"}, "lowest_mixture_of_other_formulas": [{"formula": "Ti4GeC3", "space_group": "P6_3/mmc", "share_of_atoms": 0.667, "formation_energy_eV_per_atom": -0.961, "structure_is_from": "OQMD"}, {"formula": "Cr5Ge3", "space_group": "I4/mcm", "share_of_atoms": 0.267, "formation_energy_eV_per_atom": -0.012, "structure_is_from": "the Materials Project"}, {"formula": "Ge", "share_of_atoms": 0.067}], "energy_above_that_mixture_meV_per_atom": 52}, "notes_on_the_results": {"notes": ["Through its 3 C, each Ti shares edges with 2 Ti and 1 Cr, and corners with 5 Ti (Ti–C–Ti 93 to 180°) and 4 Cr. Through its 3 C, Cr shares edges with 2 Ti and 1 Cr, and corners with 8 Ti and 1 Cr (Cr–C–Cr 180°). That count leaves out Ge.", "The formation energy is relative to ω-Ti (lower in r²SCAN than its usual form), antiferromagnetic bcc Cr, diamond Ge and graphite."]}, "run_times": {"relaxation_and_ground_state": ["The learned potential PET-OMat, first guess at the structure, which DFT may not use (24 atoms): 7 s on 4 vCPUs (AMD EPYC).", "r²SCAN single point (24 atoms, 36 k-points, spin-polarised): 89 s on 4 vCPUs (Intel Xeon).", "r²SCAN single point, 20 runs: from 17 s (24 atoms, 120 k-points, light settings) to 2.3 min (48 atoms, 60 k-points, spin-polarised, light settings) on 16 vCPUs, summing to 20 min.", "r²SCAN relaxation, 4 runs (24 atoms, 144 k-points): from 34 s (6 steps) to 2.1 min (spin-polarised, 6 steps) on 16 vCPUs (Intel Xeon), summing to 5.9 min.", "r²SCAN single point with band energies (24 atoms, 300 k-points, bands at 234 k-points, spin-polarised): 5.5 min on 16 vCPUs (Intel Xeon).", "Together these used 8.4 vCPU-hours."]}}